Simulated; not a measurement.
{"formula": "UO3", "space_group": "Pm-3m", "property": "point defect", "of": {"defect": "interstitial U"}, "method": {"name": "r²SCAN supercell at one k-point, searched from several starting structures in PBEsol, relaxed in VASP, given its energies by single points in our DFT code, corrected for its size, and set against HSE06's band edges", "program": "VASP 6.6.1 for the supercells' structures, with our DFT code for their energies, our DFT code for the band edges and the permittivity, and pydefect 0.10.1 for the correction", "known_error": "This sort of defect wasn't checked systematically, but donors' levels deeper than 0.1 eV were 0.4 eV from measured ones on average, and anion vacancies' 0.6 eV; formation energies were 0.5 eV off for Schottky and Frenkel pairs, nearly all in halides, and a like calculation of neutral oxygen vacancies was 0.8 eV off. All those tests but the oxygen vacancies' had VASP's energies for the supercells, and not our DFT code's. The cells weren't relaxed again in our DFT code, which would usually change the energies only slightly. A capture's relaxation and emission peak are more sensitive to that."}, "notes": ["The remaining notes are on the crystal's structure and ground state.", "A real form can lie above another if it is made at high pressure or temperature. DFT can also misrank two forms, as r²SCAN puts rutile above anatase, and hcp Co above bcc.", "Where empty 5f levels set the gap, that in r²SCAN can be far narrower than a hybrid functional's, and we haven't tested it against measurement.", "With spin–orbit coupling a gap in r²SCAN is usually too narrow, so it needn't be nearer the real one than the gap without."], "caution": "Some of these results are doubtful; see the notes after them.", "values": {"host_band_gap_eV": 3.24, "stable_charges": [6, 5, 3, 2], "further_charges_may_be_stable": true, "transition_levels": [{"charges": "+6/+5", "above_valence_band_eV": 1.54, "below_conduction_band_eV": 1.7}, {"charges": "+5/+3", "above_valence_band_eV": 1.87, "below_conduction_band_eV": 1.38}, {"charges": "+3/+2", "above_valence_band_eV": null, "below_conduction_band_eV": null}], "formation_energy_with_fermi_level_at_valence_band_top_eV": {"+6": -8.53, "+5": -6.98, "+4": -4.96, "+3": -3.25, "+2": null}, "formation_energy_with_fermi_level_in_mid_gap_eV": 1.12, "growth_for_these_energies": {"chemical_potentials_from_elements_at_0_K_eV": {"U": -10.44}, "in_equilibrium_with": ["solid U₃O₈"]}, "unpaired_electrons": {"+6": 0, "+5": 1, "+3": null}, "capture_of_a_carrier": {"charge_before": 6, "captures": "electron", "zero_phonon_line_eV": 1.7, "relaxation_energy_eV": 0.08, "mean_phonon_energy_meV": 65, "huang_rhys_factor": null, "classical_barrier_to_nonradiative_capture_eV": null, "emission_peak_if_radiative_eV": 1.61, "emission_width_at_300_K_eV": 0.19}}, "structure": {"cell": {"a": 4.14}, "sites": [["U", "1a", 0, 0, 0], ["O", "3d", 0.5, 0, 0]], "relaxed_in": "r²SCAN", "starting_structure": "a measured one from the Crystallography Open Database"}, "ground_state": {"method": "r²SCAN", "program": "our DFT code", "energy_above_hull_meV_per_atom": 19, "magnetic_order": "none"}, "notes_on_the_results": {"notes": ["The perfect crystal gains by a distortion that a defect or a carrier set off in another calculation, so it is probably unstable at 0 K, and these numbers are for the undistorted form.", "Charges from +6 to +2 were calculated, in a supercell of 48 atoms whose images lie 10.1 Å apart. There, at one mean-value k-point, away from Γ, VASP relaxed 13 defect structures with PBEsol, and then, with r²SCAN, the best at each charge that the defect held. A relaxation stops, often at its first step in the second functional, once it is predicted to gain under 4 meV more in the first or 8 meV in the second, and that gain is counted. One that runs out of steps may have up to 50 meV left. The size correction (after Kumagai and Oba) uses a static permittivity of 23.", "Aligned by the mean electrostatic potential, HSE06's valence-band top lies 0.70 eV below r²SCAN's, and its conduction-band bottom 0.68 eV above r²SCAN's, whose gap is 1.86 eV with the supercell's settings. These values leave out spin–orbit coupling, which narrows the ground state's gap by 0.84 eV. Unless it is said below, a deep level stays put while those edges move, so its depth changes by that edge's shift.", "The formation energies and levels are from single points in our DFT code with r²SCAN, at the same k-point, on the structures that VASP relaxed: the perfect cell's and the defect's at charges of +6, +5, +4, +3 and +2. The elements' energies are our DFT code's too, as the chemical potentials are. The structures, the spins, the orbitals that decide which states count, the band masses and the relaxation that follows a capture are VASP's. So are r²SCAN's own gap and band edges above, and the energy by which the perfect crystal traps a carrier, which therefore compares only roughly with the energies here.", "The level (+5/+3) takes more than one electron at once (negative U), and there the charge +4 lies 0.15 eV higher. The level (+3/+2) isn't given: a further electron may well be held like the one before it, but this method can't show how deeply. It isn't known whether the defect can turn negative.", "At a charge of +3, with three unpaired electrons and 88% of the atoms' spin on two U, it has 8 O at 2.25 to 2.55 Å, and one O atom has moved 1.0 Å towards it. At a charge of +5, with one unpaired electron and 84% of the atoms' spin on one U, it has 7 O at 2.18 to 2.42 Å, and 5 O atoms have moved 0.7 to 0.8 Å towards it. At a charge of +6, it has 7 O at 2.10 to 2.31 Å, and 6 O atoms have moved 0.7 to 0.9 Å towards it.", "By these energies the crystal can't form from O₂ at 1000 K and 1 bar (−1.10 eV for O), so the growth that needs the least of that gas is taken, whether or not it is the best. From its element at 0 K, whatever else that would form, it costs 10.44 eV less.", "At a charge of +6 the defect can capture an electron from the conduction-band bottom, which frees 1.70 eV. The atoms then move, by 2.3 amu^½ Å in mass-weighted distance, and give 0.08 eV to phonons, so the emission peaks at 1.61 eV. By the forces that set off that motion, the phonons' mean energy is 65 meV. That makes the band 0.17 eV wide at half its height in the cold, and 0.19 eV at 300 K. The classical barrier to capture and the Huang–Rhys factor are too sensitive to the small forces that were left on the initial structure to be given. Any error in HSE06's gap passes into these energies. Stiff modes rule the phonons' mean energy, and far softer ones the atoms' motion, so a Huang–Rhys factor made from that energy couldn't be trusted. The electron is taken from its band's edge, though by this method it first traps itself in this crystal, by 0.55 eV, which would lower the zero-phonon line by as much. In our tests in GaN, this method's emission peaks were 0.15 to 0.9 eV too low.", "Where U has a partly filled d or f shell, its levels are less sure, since r²SCAN misplaces such a shell. The spin isn't settled, since with one unpaired electron the charge of +3 lies only about 0.14 eV higher than with three. Much of the conduction-band bottom lies on U, whose 5f levels r²SCAN misplaces, so the defect's levels are less sure than usual. At a charge of +6 the correction for the cell's size is 4.1 eV. It takes the charge as a point, and hasn't been tested here at so high a charge, so what rests on that state is less sure than usual.", "These further numbers aren't settled. By r²SCAN's own states, at +6, +5, +4, +3 and +2, (+3/+2) lies 0.92 eV inside the conduction band.", "Whether a charge more negative than +2 is stable isn't known, since that turns on an energy that this method can't give.", "These numbers aren't settled, and are only for information. With the Fermi level at the valence-band top, the formation energy came out at −0.26 eV or less at a charge of +2, 2.77 eV or less at +1 and 5.92 eV or less at 0. A bound isn't a run's energy, but that of the next charge with a weakly bound carrier added.", "With the Fermi level less than 1.42 eV above the valence-band top its energy is below zero, so it would form until it had pushed the Fermi level back.", "The size correction reaches 4.1 eV, so the energy at a charge of +6, +5, +4 and +3 is less sure. Each charge's spin was chosen at a k-point that splits degenerate levels, and in PBEsol unless another came close there, so a higher one may be the true one. Only the nearest neighbours are listed, so longer bonds may be left out. HSE06 often makes so wide a gap too narrow, by a few tenths of an eV or, in the widest, by over 2 eV, so levels may lie further from one edge or both than is given, and one just inside the true gap may be missed. The edges' error also passes into the formation energies of charged states, and of those with a shallow or localised carrier.", "The remaining notes are on the crystal's structure and ground state.", "The crystal lies 19 meV per atom above another structure of this formula, one from our own calculations in space group I4/mmm."]}, "run_times": {"this_property": ["Our DFT code, r²SCAN single point, 7 runs: from 2 s (4 atoms, 128 k-points) to 3.0 min (49 atoms, 1 k-point, charged cell) on 4 vCPUs, summing to 12 min.", "Our DFT code, HSE06 single point (4 atoms, 128 k-points): 5 s on 16 vCPUs (Intel Xeon).", "Our DFT code, r²SCAN single point with band energies (4 atoms, 256 k-points, bands at 4 k-points): 6 s on 4 vCPUs (Intel Xeon).", "Our DFT code, r²SCAN DFPT Γ-point phonons, permittivity and Born charges with their ground state (4 atoms, 256 k-points, 256-point k-mesh for the field's response in a reduced basis, 800-point k-mesh for the sum of the electric susceptibility): 91 s on 4 vCPUs (Intel Xeon).", "pydefect, finite-size charge corrections, 21 runs: 1 to 2 s each on 4 vCPUs, summing to 41 s.", "Its runs, timed or not, include those on the perfect crystal, and any on an element, but not those behind its hull of competing phases."]}}